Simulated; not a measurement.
{"film": "amorphous In–Ga–Zn oxide (In:Ga:Zn = 1:3:6)", "defect": "an oxygen vacancy", "method": "Plane-wave PAW DFT in VASP 6.6.1, with the potentials In_d, Ga_d_GW, Zn, O and H, at 450 eV, in a periodic amorphous cell of about 72 metal atoms, made self-consistent at the one k-point (¼, ¼, ¼). Each run begins with a rough one in PBEsol, which in a charged cell gives a BRMIX warning, as it starts from neutral atoms. Every run is a single point at a structure that r²SCAN relaxed in our DFT code, in a cell that a learned potential had quenched. A defect's structure is a minimum from a search about one site. It needn't be the lowest there, nor its charge the stable one. The cell has one defect for about 100 O, and a uniform background cancels any charge. Its O are matched to the perfect film's by the least movement, which also names any vacant site, and a distance from the defect is from the nearest of that site and its H. r²SCAN and LAK are meta-GGAs, and HSE06 is a screened hybrid. A shift is a core electron's binding energy, as XPS sees it, less its element's mean in the perfect cell. An initial-state shift has no hole, and is that of the depth of r²SCAN's 1s level, for the metals too. A shift with the hole comes from the cost in total energy of taking an electron from one atom's O 1s, In 3d, Ga 2p or Zn 2p shell and out of the cell, while the valence electrons relax, without spin, and the atoms and the other core electrons are held. That cost less the 1s level's depth is set against its mean over eight O, or two atoms of that metal, drawn at random from the perfect cell, and the difference is added to the initial-state shift. A defect's cell is aligned with the perfect one on the levels of the half of the atoms that lie furthest from the defect. The atoms described are any hydroxyl's O, the nearest metal to any H on metal and, where electrons are trapped, the nearby metal or pair of metals whose spheres gain most s electrons in r²SCAN. Beside an H, those must also match the metals that hold the electrons in our DFT code. If that leaves no O or no metal, the most changed one is added, which is that within 4 Å whose 1s level the defect moves most, up or down. In, Ga and Zn count as bonded to O within 2.65, 2.35 and 2.5 Å, and to H within 2.45, 2.2 and 2.25, and H to O within 1.3.", "film's_making": "The film is modelled by 8 cubic, periodic and stoichiometric cells of 154 atoms, with no surface and no hydrogen of their own. A learned potential cooled each from a melt, at 10 K/ps from 1,900 to 700 K, at no pressure. r²SCAN relaxed the cells to zero pressure, though a cube keeps a shear stress of about 1 GPa, and aged them: it put a vacancy (neutral, and +2) or a proton at each O, or a hydride beside each metal atom, relaxed, undid that and relaxed again, and kept any form that was over 0.04 eV lower with no O–O or metal–metal bond. A wider search can still find lower ones. A sputtered or ALD film isn't made so, and its structure may differ.", "known_errors": "An initial-state shift can have the wrong sign beside a defect: in our first 450 or so defects, r²SCAN's hole added 0.4 to 1.0 eV at a hydroxyl, and took 0.3 to 1.0 eV from a metal with trapped electrons, 0.2 ± 0.1 from a hydride's metal and 0.1 ± 0.2 from an O beside a vacancy. Beside a charged defect that was alone, with no free carriers, the shifts would be roughly 0.2 eV higher for each positive charge and lower for each negative one, which can be 100% of them, and that isn't added. The few drawn atoms leave the zero of the shifts with a hole unsure by about 0.04 eV, or 8% of a shift of 0.5 eV. In five defects' cells, a cutoff of 600 eV or four k-points moved r²SCAN's shifts by at most 0.01 eV, or 2% of their mean size. Between gases, such shifts were within about 5% of those of PySCF with all electrons, though each metal had only two or three gases. No larger cell was tried, and no second code has repeated a film.", "lab_check": "Against hydroxyls' measured O 1s shifts in eight crystalline hydroxides and oxyhydroxides, r²SCAN's were 14% (0.16 eV) off on average, mostly too small, which passes our bar of 25%. LAK's and HSE06's were 12% off. In amorphous InGaZnO₄, ZnGa₂O₄ and ZnAl₂O₄, seven separations of O 1s from a metal's line, less the same in that metal's own oxide, were 92% (0.23 eV) off in r²SCAN, which misses that bar, though the sources themselves scatter by 0.1 to 0.3 eV. The shifts of metal–metal bonds in GaSe and InSe had the right sign and were 33% too small, but are too few for a test. No shift at a vacancy or a hydride was checked.", "series": "XPS shifts: oxygen vacancies in amorphous In–Ga–Zn oxide (In:Ga:Zn = 1:3:6)", "cell": {"name": "cell 7, site 102", "atoms_with_no_defect": "In7 Ga21 Zn42 O84", "side_Å": 12.59, "film's_density_g/cm³": 5.44}, "charge": "0", "metals_about_the_vacant_site_in_the_perfect_film": "GaZn3", "atoms_within_4_Å_of_the_defect_or_described_below,_by_their_numbers_in_this_cell,_xyz_in_Å": "the vacant site: 0.00 0.00 0.00; Zn 49: -0.99 0.83 0.80; Ga 24: -0.14 -1.47 0.71; Zn 28: -0.21 0.35 -1.94; O 82: 1.48 1.58 -0.90; O 72: 1.06 -2.32 -0.42; Zn 51: 2.34 1.03 0.70; O 78: -0.81 2.72 0.58; O 127: 0.70 -1.58 2.39; O 137: -1.39 -1.28 -2.38; O 124: -1.69 -2.50 0.36; O 107: -2.28 0.89 2.21; Zn 68: 2.86 -1.75 -0.88; O 132: 3.35 -0.66 0.64; Ga 9: -2.58 -2.04 -1.17; Zn 40: 0.99 3.34 -0.29; O 136: -1.30 1.89 -2.74; O 120: 1.12 0.66 -3.46; Zn 34: -1.56 3.17 -1.31; O 88: 2.50 1.02 2.68; Zn 57: 2.68 1.33 -2.42", "atoms": [{"line": "O 1s of atom 82", "is": "the most changed O within 4 Å", "neighbours_(and_how_many_O_each_metal_has)": "Zn at 1.90 Å (4 O), Zn at 1.92 Å (4 O), Zn at 1.96 Å (4 O), Zn at 2.34 Å (4 O)", "from_the_defect_Å": 2.35, "in_the_perfect_film": "Zn at 1.86 Å (4 O), Zn at 1.89 Å (4 O), Zn at 1.89 Å (4 O)", "moved_from_there_Å": 0.74, "initial-state_shift_in_r²SCAN_eV": 0.19, "of_which_the_change_from_the_perfect_film_eV": 0.79, "shift_with_the_hole_eV": {"r²SCAN": -0.1, "LAK": -0.13, "HSE06": -0.12}}, {"line": "Zn 2p of atom 49", "is": "a metal with a share of the trapped electrons", "neighbours": "O at 1.91 and 1.91 Å; nearest metal Ga at 2.45 Å", "from_the_defect_Å": 1.52, "in_the_perfect_film": "O at 1.84, 1.87 and 1.90 Å; nearest metal Zn at 3.03 Å", "moved_from_there_Å": 0.4, "s_electrons_gained_in_r²SCAN": 0.07, "initial-state_shift_in_r²SCAN_eV": 1.05, "of_which_the_change_from_the_perfect_film_eV": 0.38, "shift_with_the_hole_eV": {"r²SCAN": 0.2, "LAK": 0.15, "HSE06": 0.14}}, {"line": "Ga 2p of atom 24", "is": "a metal with a share of the trapped electrons", "neighbours": "O at 1.86, 1.88 and 1.90 Å; nearest metal Zn at 2.45 Å", "from_the_defect_Å": 1.64, "in_the_perfect_film": "O at 1.82, 1.84, 1.85 and 1.92 Å; nearest metal Zn at 3.06 Å", "moved_from_there_Å": 0.34, "s_electrons_gained_in_r²SCAN": 0.07, "initial-state_shift_in_r²SCAN_eV": -0.09, "of_which_the_change_from_the_perfect_film_eV": 0.03, "shift_with_the_hole_eV": {"r²SCAN": -0.58, "LAK": -0.61, "HSE06": -0.62}}], "other_atoms_within_4_Å": {"columns": "the atom (and its neighbours), its distance from the defect in Å, its initial-state shift in r²SCAN, and the change in that from the perfect film, in eV", "rows": ["Zn 28 (4 O) 1.99 0.71 0.33", "O 72 (InGaZn) 2.59 -0.29 -0.05", "Zn 51 (4 O) 2.65 0.54 0.29", "O 78 (Zn5) 2.90 -0.27 -0.11", "O 127 (InGaZn) 2.95 -0.48 -0.16", "O 137 (Ga2Zn) 3.04 0.24 -0.06", "O 124 (Ga2Zn) 3.04 -0.16 -0.27", "O 107 (GaZn2) 3.30 -0.47 -0.52", "Zn 68 (4 O) 3.46 -0.17 -0.12", "O 132 (InZn3) 3.47 -0.06 -0.05", "Ga 9 (4 O) 3.49 -0.10 -0.05", "Zn 40 (4 O) 3.49 0.23 0.22", "O 136 (Zn4) 3.57 0.39 -0.07", "O 120 (Zn4) 3.69 0.03 -0.19", "Zn 34 (4 O) 3.77 0.36 -0.01", "O 88 (In3Zn) 3.81 -0.12 0.04", "Zn 57 (4 O) 3.85 0.19 0.26"]}, "initial-state_shifts_in_r²SCAN_of_the_cell's_83_O": {"mean_change_from_the_perfect_film_of_the_11_within_4_Å_eV": -0.06, "greatest_eV": {"here": 0.71, "at_the_same_sites_in_the_perfect_film": 0.73}, "number_over_+0.8_eV": {"here": 0, "at_the_same_sites_in_the_perfect_film": 0}}, "mean_seconds_for_one_hole_on_16_vCPUs,_with_the_last_two_starting_from_r²SCAN's_orbitals": {"the start in PBEsol": 254, "r²SCAN": 323, "LAK": 451, "HSE06": 2519}, "run_times": ["r²SCAN ground state, with core levels and field gradients, in VASP, 2 runs (153 to 154 atoms): 504 to 1,055 s each on 16 vCPUs (AMD EPYC, Intel Xeon).", "single points with a core hole in r²SCAN, then LAK, then HSE06, in VASP, 3 runs (153 atoms): 3,111 to 4,046 s each on 16 vCPUs (AMD EPYC).", "LAK ground state, with core levels and field gradients, in VASP (153 atoms): 728 s on 16 vCPUs (AMD EPYC).", "HSE06 ground state, with core levels and field gradients, in VASP (153 atoms): 3,205 s on 16 vCPUs (AMD EPYC)."]}